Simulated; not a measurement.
{"formula": "C8H17BrN2", "space_group": "P2_1", "property": "spin–orbit splittings at the band edges", "method": {"name": "r²SCAN with spin–orbit coupling", "program": "dft", "known_error": "In our tests on 11 semiconductors with no atom heavier than tellurium, r²SCAN's split-off energies were typically 5% under the measured ones (in Carrier and Wei, arXiv:cond-mat/0403409), while its gaps are usually too narrow, and its spin splittings have had only one test against measurement (Sakano et al., arXiv:1205.3005)."}, "notes": ["The bands, and so the gap, were made self-consistent with spin–orbit coupling, with no atom moved.", "Coordinates of k are in the reciprocal axes of the conventional cell.", "The remaining notes are on the crystal's structure and ground state.", "In a crystal of molecules, the gap in r²SCAN+rVV10 was typically 35 to 45% narrower than by G₀W₀ in our tests."], "values": {"r²SCAN_gap_without_the_coupling_eV": 5.22, "r²SCAN_gap_with_the_coupling_eV": 5.18, "valence_top_at": "near k = (0.42, 0, 0.12)", "conduction_bottom_at": "near k = (0.08, 0, −0.42)", "valence_spin_splitting_meV": 16, "valence_spin_splitting_coefficient_α_eV_Å": 0.09, "conduction_spin_splitting_meV": 1}, "structure": {"cell": {"a": 6.705, "b": 11.065, "c": 6.657, "beta": 109.99}, "sites": [["C", "2a", 0.0076, 0, 0.3755], ["C", "2a", 0.0057, 0.3301, 0.8651], ["C", "2a", 0.0619, 0.2392, 0.718], ["C", "2a", 0.121, 0.4128, 0.5367], ["C", "2a", 0.2048, 0.8051, 0.6009], ["C", "2a", 0.2244, 0.0034, 0.1389], ["C", "2a", 0.3087, 0.8622, 0.4498], ["C", "2a", 0.3303, 0.118, 0.2476], ["H", "2a", 0.039, 0.6594, 0.3015], ["H", "2a", 0.0838, 0.7872, 0.0448], ["H", "2a", 0.122, 0.0529, 0.5002], ["H", "2a", 0.0933, 0.5596, 0.7482], ["H", "2a", 0.0886, 0.0239, -0.004], ["H", "2a", 0.1298, 0.447, 0.3858], ["H", "2a", 0.1433, 0.3781, 0.9726], ["H", "2a", 0.228, 0.2115, 0.7867], ["H", "2a", 0.2182, 0.1807, 0.2782], ["H", "2a", 0.2337, 0.8612, 0.7431], ["H", "2a", 0.2741, 0.7166, 0.6533], ["H", "2a", 0.2834, 0.4048, 0.649], ["H", "2a", 0.3352, 0.9464, 0.0937], ["H", "2a", 0.3754, 0.7943, 0.3715], ["H", "2a", 0.402, 0.1601, 0.1406], ["H", "2a", 0.4278, 0.929, 0.5333], ["H", "2a", 0.4561, 0.1001, 0.3999], ["N", "2a", 0.0249, 0.2922, 0.506], ["N", "2a", 0.1361, 0.9255, 0.2742], ["Br", "2a", 0.3845, 0.5833, 0.142]], "relaxed_in": "r²SCAN+rVV10", "starting_structure": "a measured one from the Crystallography Open Database"}, "ground_state": {"method": "r²SCAN+rVV10", "program": "dft", "energy_above_hull_meV_per_atom": 142, "magnetic_order": "none"}, "notes_on_the_results": {"notes": ["Without the coupling, neither edge is a threefold level that lies clear of the other bands, so no split-off energy is given.", "Spins at the valence edge: the band's two branches lie 16 meV apart. The edge lies 0.125 Å⁻¹ from the zone-boundary point k = (0.5, 0, 0), where time reversal makes them meet, and 7.7 meV higher than the band there. Near that point they part by 2αk, with a linear coefficient α of 0.09 eV Å roughly along [0 0 1], under 0.05 along [0 1 0], and next to nothing at right angles to both. The spins turn the opposite way to k as k goes round the point, in Dresselhaus's pattern. Their component along any one axis makes up at most 89% of their squared length, with each direction of k weighted by its splitting squared. Rashba's pattern makes up 14% of the spins' squared length, with the same weights.", "Spins at the conduction edge: the band's two branches lie 1.1 meV apart. The edge lies 0.137 Å⁻¹ from the zone-boundary point k = (0, 0, 0.5), where time reversal makes them meet, and 2.5 meV lower than the band there. That is more than the splitting, so the edge has been moved by something else, and no linear coefficient describes it."]}, "run_times": {"this_property": ["r²SCAN single point (56 atoms, 18 k-points): 25 s on 4 vCPUs (AMD EPYC).", "r²SCAN single point (56 atoms, 90 k-points): 19 s on 16 vCPUs (AMD EPYC).", "r²SCAN single point with band energies, 3 runs (56 atoms, 18 k-points): from 11 s (bands at 20 k-points) to 28 s (bands at 82 k-points) on 16 vCPUs (AMD EPYC), summing to 56 s.", "r²SCAN+SOC single point with band energies (56 atoms, 18 k-points, with a search for the band edges over many further k-points): 90 s on 16 vCPUs (AMD EPYC).", "Together these used 46 vCPU-minutes."]}}